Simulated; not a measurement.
{"material": "amorphous La₀.₅Y₀.₅O₀.₉₁N₀.₃₉ on GaN", "family": "amorphous insulators on GaN and silicon carbide", "design": {"channel": "GaN", "host": "La", "guest": "Y", "share": 0.5, "nitrogen": 0.3}, "what": "one periodic stack of amorphous La₀.₅Y₀.₅O₀.₉₁N₀.₃₉ and GaN(0001), with two interfaces", "formula": "Ga120La22Y22H18N140O45", "method": "Quenched from the melt with the learned potential PET-MAD, and partly relaxed in r²SCAN with the channel's inner planes held. The barriers use this stack's line-up, HSE06 edges for the channel, and dielectric-dependent PBE0 edges for the vibrating glass. The channel is two mirrored halves, whose backs are capped with hydrogen and face each other across a gap.", "check_against_measurements": {"summary": "Barriers for holes were compared with 18 photoemission values from three groups, mostly of simple oxides on GaN. A change of insulator within one group's values was 0.63 eV off, against 1.03 eV for predicting no change, but among the metal oxides alone it was hardly better than predicting no change. Barriers for electrons failed the same check (1.6 eV off, no better than no change), and oxynitrides, the interface's own dipole and the other properties are unchecked.", "properties": {"barrier for holes": {"bar": "missed, with an error in a change of 0.63 eV, where 0.5 was allowed and predicting no change gives 1.03", "least_change_taken_as_resolved": "0.65 eV"}}, "failed": {"barrier for electrons": "an error in a change of 1.63 eV, against a bar of 0.50 and 1.60 for predicting no change"}}, "known_limit": "Against 12 measured cases on GaN and SiC, ten of this method's conduction edges were within about 0.8 eV, as often high as low. MgO's was about 3 eV too low, and that of an oxide of Al and Ti 1.5 eV too high. So a change in the barrier for electrons between insulators was no better than predicting none.", "caveats": ["By our own rule, a cell is partly crystallised if its cations' strongest Bragg peak is over half a perfect crystal's. Glassy ones have 0.15 to 0.4 of it, and some lie between.", "The hybrid's gaps of these glasses can miss those of real films by about 2 eV either way. Silica's is 9.9 eV against a measured 8.9 (Afanas'ev and Stesmans, 2000), and MgO's barriers on GaN are 2.3 eV for holes and 0.1 for electrons, against a measured 1.2 and 2.8 (Supardan and colleagues, 2019)."], "against_photoemission": "This very pair wasn't compared. In the check's La₂O₃ on GaN, the barrier for holes is 0.97 eV below one group's measured value. Nitrogen moves the valence edge, and this design may miss by another amount.", "quench_ps": 13.8, "partly_crystallised": false, "strongest_bragg_peak_of_the_cations": 0.356, "barriers_ev": {"electrons": 0.249, "holes": -0.244}, "r2scan_gap_at_one_k_point_ev": 1.731, "largest_force_left_ev_angstrom": 0.086, "structure_from_learned_potential": {"lattice_angstrom": [[9.567, 5.524, 0.0], [-9.567, 5.524, 0.0], [0.0, 0.0, 48.677]], "sites_fractional": [["Ga", 0.9963, 0.4938, 0.5774], ["Ga", 0.1654, 0.8272, 0.5777], ["Ga", 0.0057, 0.0199, 0.5754], ["Ga", 0.1535, 0.3172, 0.5754], ["Ga", 0.3369, 0.6664, 0.577], ["Ga", 0.3328, 0.1629, 0.5772], ["Ga", 0.4982, 0.4986, 0.5763], ["Ga", 0.6697, 0.8329, 0.5768], ["Ga", 0.5146, 0.0041, 0.5778], ["Ga", 0.6745, 0.3371, 0.5766], ["Ga", 0.8376, 0.6675, 0.5758], ["Ga", 0.8576, 0.1648, 0.5737], ["N", 0.1655, 0.6616, 0.5644], ["N", 0.3393, 0.996, 0.5651], ["N", 0.1763, 0.1681, 0.5606], ["N", 0.3272, 0.4927, 0.5646], ["N", 0.5035, 0.8334, 0.5638], ["N", 0.5037, 0.3317, 0.5643], ["N", 0.6671, 0.6644, 0.5638], ["N", 0.8302, 0.9909, 0.5605], ["N", 0.6824, 0.1708, 0.5649], ["N", 0.8372, 0.502, 0.5628], ["N", 0.0054, 0.8433, 0.5651], ["N", 0.0044, 0.3398, 0.5607], ["Ga", 0.1663, 0.6655, 0.5237], ["Ga", 0.334, 0.9994, 0.524], ["Ga", 0.1681, 0.1669, 0.5217], ["Ga", 0.332, 0.4987, 0.5236], ["Ga", 0.5008, 0.8338, 0.5234], ["Ga", 0.5001, 0.3329, 0.5236], ["Ga", 0.6667, 0.6666, 0.5233], ["Ga", 0.8325, 0.9983, 0.5215], ["Ga", 0.6687, 0.1672, 0.5236], ["Ga", 0.834, 0.5, 0.5229], ["Ga", 0.0013, 0.8356, 0.5237], ["Ga", 0.0009, 0.3351, 0.5217], ["N", 0.0, 0.5, 0.5099], ["N", 0.1667, 0.8333, 0.5099], ["N", 0.0, 0.0, 0.5099], ["N", 0.1667, 0.3333, 0.5099], ["N", 0.3333, 0.6667, 0.5099], ["N", 0.3333, 0.1667, 0.5099], ["N", 0.5, 0.5, 0.5099], ["N", 0.6667, 0.8333, 0.5099], ["N", 0.5, 0.0, 0.5099], ["N", 0.6667, 0.3333, 0.5099], ["N", 0.8333, 0.6667, 0.5099], ["N", 0.8333, 0.1667, 0.5099], ["Ga", 0.0, 0.5, 0.4697], ["Ga", 0.1667, 0.8333, 0.4697], ["Ga", 0.0, 0.0, 0.4697], ["Ga", 0.1667, 0.3333, 0.4697], ["Ga", 0.3333, 0.6667, 0.4697], ["Ga", 0.3333, 0.1667, 0.4697], ["Ga", 0.5, 0.5, 0.4697], ["Ga", 0.6667, 0.8333, 0.4697], ["Ga", 0.5, 0.0, 0.4697], ["Ga", 0.6667, 0.3333, 0.4697], ["Ga", 0.8333, 0.6667, 0.4697], ["Ga", 0.8333, 0.1667, 0.4697], ["N", 0.1667, 0.6667, 0.4565], ["N", 0.3333, 1.0, 0.4565], ["N", 0.1667, 0.1667, 0.4565], ["N", 0.3333, 0.5, 0.4565], ["N", 0.5, 0.8333, 0.4565], ["N", 0.5, 0.3333, 0.4565], ["N", 0.6667, 0.6667, 0.4565], ["N", 0.8333, 1.0, 0.4565], ["N", 0.6667, 0.1667, 0.4565], ["N", 0.8333, 0.5, 0.4565], ["N", 0.0, 0.8333, 0.4565], ["N", 1.0, 0.3333, 0.4565], ["Ga", 0.1667, 0.6667, 0.4163], ["Ga", 0.3333, 1.0, 0.4163], ["Ga", 0.1667, 0.1667, 0.4163], ["Ga", 0.3333, 0.5, 0.4163], ["Ga", 0.5, 0.8333, 0.4163], ["Ga", 0.5, 0.3333, 0.4163], ["Ga", 0.6667, 0.6667, 0.4163], ["Ga", 0.8333, 1.0, 0.4163], ["Ga", 0.6667, 0.1667, 0.4163], ["Ga", 0.8333, 0.5, 0.4163], ["Ga", 0.0, 0.8333, 0.4163], ["Ga", 1.0, 0.3333, 0.4163], ["N", 0.0, 0.5, 0.4032], ["N", 0.1667, 0.8333, 0.4032], ["N", 0.0, 0.0, 0.4032], ["N", 0.1667, 0.3333, 0.4032], ["N", 0.3333, 0.6667, 0.4032], ["N", 0.3333, 0.1667, 0.4032], ["N", 0.5, 0.5, 0.4032], ["N", 0.6667, 0.8333, 0.4032], ["N", 0.5, 0.0, 0.4032], ["N", 0.6667, 0.3333, 0.4032], ["N", 0.8333, 0.6667, 0.4032], ["N", 0.8333, 0.1667, 0.4032], ["Ga", 0.0, 0.5, 0.363], ["Ga", 0.1667, 0.8333, 0.363], ["Ga", 0.0, 0.0, 0.363], ["Ga", 0.1667, 0.3333, 0.363], ["Ga", 0.3333, 0.6667, 0.363], ["Ga", 0.3333, 0.1667, 0.363], ["Ga", 0.5, 0.5, 0.363], ["Ga", 0.6667, 0.8333, 0.363], ["Ga", 0.5, 0.0, 0.363], ["Ga", 0.6667, 0.3333, 0.363], ["Ga", 0.8333, 0.6667, 0.363], ["Ga", 0.8333, 0.1667, 0.363], ["N", 0.1667, 0.6667, 0.3498], ["N", 0.3333, 1.0, 0.3498], ["N", 0.1667, 0.1667, 0.3498], ["N", 0.3333, 0.5, 0.3498], ["N", 0.5, 0.8333, 0.3498], ["N", 0.5, 0.3333, 0.3498], ["N", 0.6667, 0.6667, 0.3498], ["N", 0.8333, 1.0, 0.3498], ["N", 0.6667, 0.1667, 0.3498], ["N", 0.8333, 0.5, 0.3498], ["N", 0.0, 0.8333, 0.3498], ["N", 1.0, 0.3333, 0.3498], ["H", 0.3333, 1.0, 0.3289], ["H", 0.1667, 0.1667, 0.3289], ["H", 0.3333, 0.5, 0.3289], ["H", 0.5, 0.8333, 0.3289], ["H", 0.6667, 0.6667, 0.3289], ["H", 0.6667, 0.1667, 0.3289], ["H", 0.8333, 0.5, 0.3289], ["H", 0.0, 0.8333, 0.3289], ["H", 1.0, 0.3333, 0.3289], ["Ga", 0.9922, 0.4954, 0.9993], ["Ga", 0.1832, 0.8445, 0.9984], ["Ga", 0.003, 0.0133, 0.0026], ["Ga", 0.1451, 0.3098, 0.0009], ["Ga", 0.3194, 0.649, 0.9984], ["Ga", 0.3311, 0.1784, 0.0017], ["Ga", 0.5011, 0.498, 0.9992], ["Ga", 0.6594, 0.8251, 0.9998], ["Ga", 0.5145, 0.0085, 0.0005], ["Ga", 0.6669, 0.3365, 0.9977], ["Ga", 0.8438, 0.684, 0.9961], ["Ga", 0.8521, 0.1634, 0.002], ["N", 0.1624, 0.666, 0.0115], ["N", 0.3459, 0.0125, 0.0121], ["N", 0.1684, 0.1659, 0.0172], ["N", 0.3243, 0.4857, 0.0114], ["N", 0.4906, 0.8256, 0.0112], ["N", 0.5043, 0.336, 0.0134], ["N", 0.6677, 0.6651, 0.0123], ["N", 0.8226, 0.9861, 0.0152], ["N", 0.6822, 0.1742, 0.0123], ["N", 0.8314, 0.508, 0.0111], ["N", 0.013, 0.8451, 0.0121], ["N", 0.0004, 0.3404, 0.0154], ["Ga", 0.1658, 0.6663, 0.0525], ["Ga", 0.3344, 0.0015, 0.053], ["Ga", 0.1673, 0.1668, 0.0557], ["Ga", 0.3322, 0.4976, 0.0525], ["Ga", 0.4987, 0.8319, 0.0527], ["Ga", 0.5014, 0.3342, 0.0533], ["Ga", 0.6677, 0.6665, 0.0527], ["Ga", 0.8315, 0.9977, 0.0546], ["Ga", 0.6694, 0.169, 0.053], ["Ga", 0.8328, 0.5014, 0.052], ["Ga", 0.0016, 0.8341, 0.0526], ["Ga", 0.0005, 0.3351, 0.0545], ["N", 0.0, 0.5, 0.0665], ["N", 0.1667, 0.8333, 0.0665], ["N", 0.0, 0.0, 0.0665], ["N", 0.1667, 0.3333, 0.0665], ["N", 0.3333, 0.6667, 0.0665], ["N", 0.3333, 0.1667, 0.0665], ["N", 0.5, 0.5, 0.0665], ["N", 0.6667, 0.8333, 0.0665], ["N", 0.5, 0.0, 0.0665], ["N", 0.6667, 0.3333, 0.0665], ["N", 0.8333, 0.6667, 0.0665], ["N", 0.8333, 0.1667, 0.0665], ["Ga", 0.0, 0.5, 0.1067], ["Ga", 0.1667, 0.8333, 0.1067], ["Ga", 0.0, 0.0, 0.1067], ["Ga", 0.1667, 0.3333, 0.1067], ["Ga", 0.3333, 0.6667, 0.1067], ["Ga", 0.3333, 0.1667, 0.1067], ["Ga", 0.5, 0.5, 0.1067], ["Ga", 0.6667, 0.8333, 0.1067], ["Ga", 0.5, 0.0, 0.1067], ["Ga", 0.6667, 0.3333, 0.1067], ["Ga", 0.8333, 0.6667, 0.1067], ["Ga", 0.8333, 0.1667, 0.1067], ["N", 0.1667, 0.6667, 0.1199], ["N", 0.3333, 1.0, 0.1199], ["N", 0.1667, 0.1667, 0.1199], ["N", 0.3333, 0.5, 0.1199], ["N", 0.5, 0.8333, 0.1199], ["N", 0.5, 0.3333, 0.1199], ["N", 0.6667, 0.6667, 0.1199], ["N", 0.8333, 1.0, 0.1199], ["N", 0.6667, 0.1667, 0.1199], ["N", 0.8333, 0.5, 0.1199], ["N", 0.0, 0.8333, 0.1199], ["N", 1.0, 0.3333, 0.1199], ["Ga", 0.1667, 0.6667, 0.1601], ["Ga", 0.3333, 1.0, 0.1601], ["Ga", 0.1667, 0.1667, 0.1601], ["Ga", 0.3333, 0.5, 0.1601], ["Ga", 0.5, 0.8333, 0.1601], ["Ga", 0.5, 0.3333, 0.1601], ["Ga", 0.6667, 0.6667, 0.1601], ["Ga", 0.8333, 1.0, 0.1601], ["Ga", 0.6667, 0.1667, 0.1601], ["Ga", 0.8333, 0.5, 0.1601], ["Ga", 0.0, 0.8333, 0.1601], ["Ga", 1.0, 0.3333, 0.1601], ["N", 0.0, 0.5, 0.1732], ["N", 0.1667, 0.8333, 0.1732], ["N", 0.0, 0.0, 0.1732], ["N", 0.1667, 0.3333, 0.1732], ["N", 0.3333, 0.6667, 0.1732], ["N", 0.3333, 0.1667, 0.1732], ["N", 0.5, 0.5, 0.1732], ["N", 0.6667, 0.8333, 0.1732], ["N", 0.5, 0.0, 0.1732], ["N", 0.6667, 0.3333, 0.1732], ["N", 0.8333, 0.6667, 0.1732], ["N", 0.8333, 0.1667, 0.1732], ["Ga", 0.0, 0.5, 0.2134], ["Ga", 0.1667, 0.8333, 0.2134], ["Ga", 0.0, 0.0, 0.2134], ["Ga", 0.1667, 0.3333, 0.2134], ["Ga", 0.3333, 0.6667, 0.2134], ["Ga", 0.3333, 0.1667, 0.2134], ["Ga", 0.5, 0.5, 0.2134], ["Ga", 0.6667, 0.8333, 0.2134], ["Ga", 0.5, 0.0, 0.2134], ["Ga", 0.6667, 0.3333, 0.2134], ["Ga", 0.8333, 0.6667, 0.2134], ["Ga", 0.8333, 0.1667, 0.2134], ["N", 0.1667, 0.6667, 0.2266], ["N", 0.3333, 1.0, 0.2266], ["N", 0.1667, 0.1667, 0.2266], ["N", 0.3333, 0.5, 0.2266], ["N", 0.5, 0.8333, 0.2266], ["N", 0.5, 0.3333, 0.2266], ["N", 0.6667, 0.6667, 0.2266], ["N", 0.8333, 1.0, 0.2266], ["N", 0.6667, 0.1667, 0.2266], ["N", 0.8333, 0.5, 0.2266], ["N", 0.0, 0.8333, 0.2266], ["N", 1.0, 0.3333, 0.2266], ["H", 0.3333, 1.0, 0.2475], ["H", 0.1667, 0.1667, 0.2475], ["H", 0.3333, 0.5, 0.2475], ["H", 0.5, 0.8333, 0.2475], ["H", 0.6667, 0.6667, 0.2475], ["H", 0.6667, 0.1667, 0.2475], ["H", 0.8333, 0.5, 0.2475], ["H", 0.0, 0.8333, 0.2475], ["H", 1.0, 0.3333, 0.2475], ["La", 0.3997, 0.7981, 0.705], ["Y", 0.7305, 0.7136, 0.7115], ["O", 0.0123, 0.6082, 0.6743], ["Y", 0.5712, 0.7867, 0.8791], ["O", 0.9632, 0.4604, 0.9611], ["La", 0.4319, 0.8576, 0.8141], ["O", 0.156, 0.2656, 0.8925], ["O", 0.3007, 0.2091, 0.9646], ["N", 0.9868, 0.6676, 0.8432], ["La", 0.5269, 0.6784, 0.6458], ["O", 0.8779, 0.084, 0.7889], ["O", 0.4305, 0.2136, 0.9001], ["Y", 0.9021, 0.7877, 0.8776], ["O", 0.3661, 0.7132, 0.8549], ["O", 0.4576, 0.8821, 0.7488], ["N", 0.3871, 0.2866, 0.6739], ["O", 0.2064, 0.07, 0.7807], ["O", 0.2298, 0.3436, 0.7492], ["O", 0.9907, 0.3674, 0.8466], ["O", 0.8972, 0.1818, 0.7289], ["Y", 0.3562, 0.006, 0.7599], ["Y", 0.8227, 0.5345, 0.6484], ["O", 0.4914, 0.5032, 0.6147], ["O", 0.24, 0.8595, 0.9608], ["La", 0.4493, 0.2323, 0.816], ["N", 0.9962, 0.1588, 0.9746], ["Y", 0.9092, 0.48, 0.874], ["O", 0.7056, 0.7029, 0.8485], ["O", 0.7756, 0.8413, 0.9052], ["O", 0.9725, 0.4484, 0.6157], ["La", 0.1173, 0.908, 0.8199], ["Y", 0.2285, 0.116, 0.8775], ["La", 0.351, 0.414, 0.7082], ["N", 0.7402, 0.3181, 0.6724], ["La", 0.9111, 0.1444, 0.8778], ["O", 0.9928, 0.9952, 0.8532], ["Y", 0.0606, 0.1317, 0.7603], ["N", 0.3099, 0.1554, 0.6159], ["O", 0.1965, 0.8619, 0.7302], ["La", 0.2494, 0.4608, 0.8581], ["N", 0.6539, 0.8808, 0.7047], ["La", 0.9264, 0.3798, 0.7023], ["N", 0.6911, 0.0017, 0.849], ["La", 0.1523, 0.2083, 0.6446], ["O", 0.2618, 0.5313, 0.8095], ["O", 0.1203, 0.898, 0.8977], ["La", 0.7844, 0.2433, 0.8113], ["O", 0.8414, 0.1121, 0.9217], ["La", 0.0817, 0.8498, 0.6909], ["N", 0.8592, 0.4641, 0.7879], ["La", 0.6909, 0.9809, 0.7528], ["O", 0.6859, 0.3502, 0.6154], ["Y", 0.4607, 0.8238, 0.9447], ["O", 0.5653, 0.4603, 0.792], ["N", 0.0256, 0.9985, 0.6644], ["O", 0.5527, 0.5487, 0.7353], ["N", 0.6645, 0.3468, 0.8419], ["La", 0.0381, 0.6803, 0.939], ["La", 0.3, 0.4194, 0.9375], ["Y", 0.6762, 0.6439, 0.935], ["La", 0.5698, 0.1114, 0.8756], ["O", 0.1701, 0.7989, 0.6159], ["O", 0.359, 0.6757, 0.6148], ["La", 0.5087, 0.1806, 0.6939], ["Y", 0.9981, 0.7696, 0.7575], ["O", 0.3061, 0.6172, 0.9602], ["Y", 0.8887, 0.0404, 0.6962], ["O", 0.6382, 0.3064, 0.9598], ["O", 0.5044, 0.5039, 0.9611], ["N", 0.9476, 0.922, 0.7291], ["Y", 0.7828, 0.8974, 0.8191], ["O", 0.9656, 0.2487, 0.6696], ["N", 0.8776, 0.7443, 0.9583], ["O", 0.846, 0.6062, 0.7303], ["O", 0.336, 0.9336, 0.6751], ["N", 0.2034, 0.7926, 0.7918], ["Y", 0.4943, 0.3328, 0.6331], ["O", 0.5433, 0.0344, 0.6161], ["Y", 0.3405, 0.9816, 0.6315], ["N", 0.3253, 0.5876, 0.6786], ["Y", 0.8735, 0.8473, 0.6336], ["O", 0.3569, 0.3221, 0.8489], ["La", 0.4261, 0.551, 0.7789], ["O", 0.554, 0.0294, 0.9627], ["N", 0.4695, 0.5659, 0.9021], ["Y", 0.2515, 0.8033, 0.8792], ["Y", 0.7761, 0.5742, 0.818], ["O", 0.7947, 0.5819, 0.9007], ["N", 0.5206, 0.2184, 0.739], ["O", 0.8892, 0.7883, 0.795], ["La", 0.1676, 0.6017, 0.6415], ["La", 0.7835, 0.2127, 0.6341], ["O", 0.6977, 0.8499, 0.6149], ["Y", 0.6702, 0.4334, 0.7548], ["N", 0.4589, 0.8979, 0.9024], ["La", 0.5642, 0.4375, 0.879], ["O", 0.5931, 0.7991, 0.7912], ["O", 0.101, 0.5993, 0.8979], ["N", 0.9988, 0.1644, 0.6027], ["O", 0.5458, 0.0919, 0.7954], ["N", 0.75, 0.6828, 0.6657], ["O", 0.7748, 0.2903, 0.8987], ["La", 0.4097, 0.1125, 0.9438], ["O", 0.6588, 0.8283, 0.9601], ["Y", 0.7976, 0.2648, 0.9423], ["Y", 0.8744, 0.9693, 0.9448], ["Y", 0.0789, 0.576, 0.809], ["O", 0.8639, 0.6714, 0.6131], ["N", 0.3358, 0.0127, 0.8483]]}, "structure_after_r2scan": {"lattice_angstrom": [[9.567, 5.524, 0.0], [-9.567, 5.524, 0.0], [0.0, 0.0, 48.677]], "sites_fractional": [["Ga", 0.9943, 0.493, 0.577], ["Ga", 0.1621, 0.8267, 0.5772], ["Ga", 0.0033, 0.0193, 0.575], ["Ga", 0.1513, 0.3169, 0.5754], ["Ga", 0.332, 0.6656, 0.5771], ["Ga", 0.3289, 0.1641, 0.5775], ["Ga", 0.4969, 0.4997, 0.5767], ["Ga", 0.6653, 0.8332, 0.5765], ["Ga", 0.5114, 0.0052, 0.5781], ["Ga", 0.6719, 0.3395, 0.5765], ["Ga", 0.8356, 0.6692, 0.5764], ["Ga", 0.8553, 0.1635, 0.5744], ["N", 0.1625, 0.6614, 0.5639], ["N", 0.3366, 0.9972, 0.5652], ["N", 0.1732, 0.1682, 0.5604], ["N", 0.3258, 0.4933, 0.5647], ["N", 0.4992, 0.8337, 0.5639], ["N", 0.5007, 0.3323, 0.5642], ["N", 0.6651, 0.6653, 0.5638], ["N", 0.8273, 0.9902, 0.5604], ["N", 0.6808, 0.1719, 0.5653], ["N", 0.8358, 0.5042, 0.5629], ["N", 0.0027, 0.8428, 0.5646], ["N", 0.0018, 0.3379, 0.5607], ["Ga", 0.1659, 0.6655, 0.5236], ["Ga", 0.3338, 0.9996, 0.5242], ["Ga", 0.1679, 0.167, 0.5217], ["Ga", 0.3318, 0.4987, 0.5238], ["Ga", 0.5001, 0.8338, 0.5236], ["Ga", 0.4996, 0.333, 0.5237], ["Ga", 0.6666, 0.6668, 0.5235], ["Ga", 0.8322, 0.9983, 0.5216], ["Ga", 0.6689, 0.1674, 0.5239], ["Ga", 0.834, 0.5006, 0.5231], ["Ga", 0.0007, 0.8353, 0.5237], ["Ga", 0.0006, 0.3347, 0.5218], ["N", 0.0, 0.5, 0.5099], ["N", 0.1667, 0.8333, 0.5099], ["N", 0.0, 0.0, 0.5099], ["N", 0.1667, 0.3333, 0.5099], ["N", 0.3333, 0.6667, 0.5099], ["N", 0.3333, 0.1667, 0.5099], ["N", 0.5, 0.5, 0.5099], ["N", 0.6667, 0.8333, 0.5099], ["N", 0.5, 0.0, 0.5099], ["N", 0.6667, 0.3333, 0.5099], ["N", 0.8333, 0.6667, 0.5099], ["N", 0.8333, 0.1667, 0.5099], ["Ga", 0.0, 0.5, 0.4697], ["Ga", 0.1667, 0.8333, 0.4697], ["Ga", 0.0, 0.0, 0.4697], ["Ga", 0.1667, 0.3333, 0.4697], ["Ga", 0.3333, 0.6667, 0.4697], ["Ga", 0.3333, 0.1667, 0.4697], ["Ga", 0.5, 0.5, 0.4697], ["Ga", 0.6667, 0.8333, 0.4697], ["Ga", 0.5, 0.0, 0.4697], ["Ga", 0.6667, 0.3333, 0.4697], ["Ga", 0.8333, 0.6667, 0.4697], ["Ga", 0.8333, 0.1667, 0.4697], ["N", 0.1667, 0.6667, 0.4565], ["N", 0.3333, 1.0, 0.4565], ["N", 0.1667, 0.1667, 0.4565], ["N", 0.3333, 0.5, 0.4565], ["N", 0.5, 0.8333, 0.4565], ["N", 0.5, 0.3333, 0.4565], ["N", 0.6667, 0.6667, 0.4565], ["N", 0.8333, 1.0, 0.4565], ["N", 0.6667, 0.1667, 0.4565], ["N", 0.8333, 0.5, 0.4565], ["N", 0.0, 0.8333, 0.4565], ["N", 1.0, 0.3333, 0.4565], ["Ga", 0.1667, 0.6667, 0.4163], ["Ga", 0.3333, 1.0, 0.4163], ["Ga", 0.1667, 0.1667, 0.4163], ["Ga", 0.3333, 0.5, 0.4163], ["Ga", 0.5, 0.8333, 0.4163], ["Ga", 0.5, 0.3333, 0.4163], ["Ga", 0.6667, 0.6667, 0.4163], ["Ga", 0.8333, 1.0, 0.4163], ["Ga", 0.6667, 0.1667, 0.4163], ["Ga", 0.8333, 0.5, 0.4163], ["Ga", 0.0, 0.8333, 0.4163], ["Ga", 1.0, 0.3333, 0.4163], ["N", 0.0, 0.5, 0.4032], ["N", 0.1667, 0.8333, 0.4032], ["N", 0.0, 0.0, 0.4032], ["N", 0.1667, 0.3333, 0.4032], ["N", 0.3333, 0.6667, 0.4032], ["N", 0.3333, 0.1667, 0.4032], ["N", 0.5, 0.5, 0.4032], ["N", 0.6667, 0.8333, 0.4032], ["N", 0.5, 0.0, 0.4032], ["N", 0.6667, 0.3333, 0.4032], ["N", 0.8333, 0.6667, 0.4032], ["N", 0.8333, 0.1667, 0.4032], ["Ga", 0.0, 0.5, 0.363], ["Ga", 0.1667, 0.8333, 0.363], ["Ga", 0.0, 0.0, 0.363], ["Ga", 0.1667, 0.3333, 0.363], ["Ga", 0.3333, 0.6667, 0.363], ["Ga", 0.3333, 0.1667, 0.363], ["Ga", 0.5, 0.5, 0.363], ["Ga", 0.6667, 0.8333, 0.363], ["Ga", 0.5, 0.0, 0.363], ["Ga", 0.6667, 0.3333, 0.363], ["Ga", 0.8333, 0.6667, 0.363], ["Ga", 0.8333, 0.1667, 0.363], ["N", 0.1667, 0.6667, 0.3498], ["N", 0.3333, 1.0, 0.3498], ["N", 0.1667, 0.1667, 0.3498], ["N", 0.3333, 0.5, 0.3498], ["N", 0.5, 0.8333, 0.3498], ["N", 0.5, 0.3333, 0.3498], ["N", 0.6667, 0.6667, 0.3498], ["N", 0.8333, 1.0, 0.3498], ["N", 0.6667, 0.1667, 0.3498], ["N", 0.8333, 0.5, 0.3498], ["N", 0.0, 0.8333, 0.3498], ["N", 1.0, 0.3333, 0.3498], ["H", 0.3333, 1.0, 0.3289], ["H", 0.1667, 0.1667, 0.3289], ["H", 0.3333, 0.5, 0.3289], ["H", 0.5, 0.8333, 0.3289], ["H", 0.6667, 0.6667, 0.3289], ["H", 0.6667, 0.1667, 0.3289], ["H", 0.8333, 0.5, 0.3289], ["H", 0.0, 0.8333, 0.3289], ["H", 1.0, 0.3333, 0.3289], ["Ga", 0.9918, 0.4986, 0.9991], ["Ga", 0.1803, 0.8441, 0.9987], ["Ga", 0.0016, 0.013, 0.0022], ["Ga", 0.1429, 0.3097, 0.0008], ["Ga", 0.318, 0.6494, 0.999], ["Ga", 0.3286, 0.1768, 0.0017], ["Ga", 0.4984, 0.4969, 0.9991], ["Ga", 0.6562, 0.8256, 0.9999], ["Ga", 0.5101, 0.0069, 0.0008], ["Ga", 0.6647, 0.3352, 0.9981], ["Ga", 0.8401, 0.6848, 0.9962], ["Ga", 0.8502, 0.1634, 0.0018], ["N", 0.1614, 0.6668, 0.0119], ["N", 0.3428, 0.0115, 0.0125], ["N", 0.1666, 0.166, 0.0173], ["N", 0.323, 0.4857, 0.0117], ["N", 0.4885, 0.8254, 0.0119], ["N", 0.5021, 0.3352, 0.0134], ["N", 0.6645, 0.6651, 0.0124], ["N", 0.8212, 0.9861, 0.0151], ["N", 0.6799, 0.1726, 0.0123], ["N", 0.8293, 0.5079, 0.0112], ["N", 0.011, 0.8447, 0.0121], ["N", 0.9983, 0.3414, 0.0151], ["Ga", 0.1655, 0.6664, 0.0526], ["Ga", 0.3341, 0.0015, 0.053], ["Ga", 0.167, 0.1668, 0.0556], ["Ga", 0.3319, 0.4974, 0.0525], ["Ga", 0.4984, 0.8318, 0.0527], ["Ga", 0.5009, 0.3341, 0.0532], ["Ga", 0.6672, 0.6665, 0.0526], ["Ga", 0.8314, 0.9977, 0.0544], ["Ga", 0.6693, 0.1686, 0.0528], ["Ga", 0.8324, 0.5015, 0.0519], ["Ga", 0.0015, 0.8344, 0.0525], ["Ga", 0.0003, 0.3353, 0.0542], ["N", 0.0, 0.5, 0.0665], ["N", 0.1667, 0.8333, 0.0665], ["N", 0.0, 0.0, 0.0665], ["N", 0.1667, 0.3333, 0.0665], ["N", 0.3333, 0.6667, 0.0665], ["N", 0.3333, 0.1667, 0.0665], ["N", 0.5, 0.5, 0.0665], ["N", 0.6667, 0.8333, 0.0665], ["N", 0.5, 0.0, 0.0665], ["N", 0.6667, 0.3333, 0.0665], ["N", 0.8333, 0.6667, 0.0665], ["N", 0.8333, 0.1667, 0.0665], ["Ga", 0.0, 0.5, 0.1067], ["Ga", 0.1667, 0.8333, 0.1067], ["Ga", 0.0, 0.0, 0.1067], ["Ga", 0.1667, 0.3333, 0.1067], ["Ga", 0.3333, 0.6667, 0.1067], ["Ga", 0.3333, 0.1667, 0.1067], ["Ga", 0.5, 0.5, 0.1067], ["Ga", 0.6667, 0.8333, 0.1067], ["Ga", 0.5, 0.0, 0.1067], ["Ga", 0.6667, 0.3333, 0.1067], ["Ga", 0.8333, 0.6667, 0.1067], ["Ga", 0.8333, 0.1667, 0.1067], ["N", 0.1667, 0.6667, 0.1199], ["N", 0.3333, 1.0, 0.1199], ["N", 0.1667, 0.1667, 0.1199], ["N", 0.3333, 0.5, 0.1199], ["N", 0.5, 0.8333, 0.1199], ["N", 0.5, 0.3333, 0.1199], ["N", 0.6667, 0.6667, 0.1199], ["N", 0.8333, 1.0, 0.1199], ["N", 0.6667, 0.1667, 0.1199], ["N", 0.8333, 0.5, 0.1199], ["N", 0.0, 0.8333, 0.1199], ["N", 1.0, 0.3333, 0.1199], ["Ga", 0.1667, 0.6667, 0.1601], ["Ga", 0.3333, 1.0, 0.1601], ["Ga", 0.1667, 0.1667, 0.1601], ["Ga", 0.3333, 0.5, 0.1601], ["Ga", 0.5, 0.8333, 0.1601], ["Ga", 0.5, 0.3333, 0.1601], ["Ga", 0.6667, 0.6667, 0.1601], ["Ga", 0.8333, 1.0, 0.1601], ["Ga", 0.6667, 0.1667, 0.1601], ["Ga", 0.8333, 0.5, 0.1601], ["Ga", 0.0, 0.8333, 0.1601], ["Ga", 1.0, 0.3333, 0.1601], ["N", 0.0, 0.5, 0.1732], ["N", 0.1667, 0.8333, 0.1732], ["N", 0.0, 0.0, 0.1732], ["N", 0.1667, 0.3333, 0.1732], ["N", 0.3333, 0.6667, 0.1732], ["N", 0.3333, 0.1667, 0.1732], ["N", 0.5, 0.5, 0.1732], ["N", 0.6667, 0.8333, 0.1732], ["N", 0.5, 0.0, 0.1732], ["N", 0.6667, 0.3333, 0.1732], ["N", 0.8333, 0.6667, 0.1732], ["N", 0.8333, 0.1667, 0.1732], ["Ga", 0.0, 0.5, 0.2134], ["Ga", 0.1667, 0.8333, 0.2134], ["Ga", 0.0, 0.0, 0.2134], ["Ga", 0.1667, 0.3333, 0.2134], ["Ga", 0.3333, 0.6667, 0.2134], ["Ga", 0.3333, 0.1667, 0.2134], ["Ga", 0.5, 0.5, 0.2134], ["Ga", 0.6667, 0.8333, 0.2134], ["Ga", 0.5, 0.0, 0.2134], ["Ga", 0.6667, 0.3333, 0.2134], ["Ga", 0.8333, 0.6667, 0.2134], ["Ga", 0.8333, 0.1667, 0.2134], ["N", 0.1667, 0.6667, 0.2266], ["N", 0.3333, 1.0, 0.2266], ["N", 0.1667, 0.1667, 0.2266], ["N", 0.3333, 0.5, 0.2266], ["N", 0.5, 0.8333, 0.2266], ["N", 0.5, 0.3333, 0.2266], ["N", 0.6667, 0.6667, 0.2266], ["N", 0.8333, 1.0, 0.2266], ["N", 0.6667, 0.1667, 0.2266], ["N", 0.8333, 0.5, 0.2266], ["N", 0.0, 0.8333, 0.2266], ["N", 1.0, 0.3333, 0.2266], ["H", 0.3333, 1.0, 0.2475], ["H", 0.1667, 0.1667, 0.2475], ["H", 0.3333, 0.5, 0.2475], ["H", 0.5, 0.8333, 0.2475], ["H", 0.6667, 0.6667, 0.2475], ["H", 0.6667, 0.1667, 0.2475], ["H", 0.8333, 0.5, 0.2475], ["H", 0.0, 0.8333, 0.2475], ["H", 1.0, 0.3333, 0.2475], ["La", 0.3821, 0.8046, 0.7052], ["Y", 0.71, 0.7288, 0.7118], ["O", 0.9896, 0.6129, 0.6739], ["Y", 0.5602, 0.7996, 0.879], ["O", 0.9649, 0.4742, 0.9608], ["La", 0.4147, 0.8606, 0.8132], ["O", 0.146, 0.2818, 0.8918], ["O", 0.2963, 0.2033, 0.9649], ["N", 0.9743, 0.6827, 0.8425], ["La", 0.5122, 0.68, 0.6452], ["O", 0.8587, 0.0968, 0.789], ["O", 0.4186, 0.2315, 0.9005], ["Y", 0.8917, 0.8005, 0.8776], ["O", 0.3559, 0.7249, 0.8554], ["O", 0.4311, 0.8829, 0.7497], ["N", 0.3726, 0.2955, 0.6744], ["O", 0.1547, 0.0507, 0.7757], ["O", 0.2189, 0.3596, 0.7509], ["O", 0.9786, 0.3812, 0.8455], ["O", 0.8847, 0.196, 0.729], ["Y", 0.3319, 0.0101, 0.7602], ["Y", 0.801, 0.545, 0.6494], ["O", 0.4927, 0.5065, 0.615], ["O", 0.2314, 0.8583, 0.9609], ["La", 0.4463, 0.2457, 0.8164], ["N", 0.9956, 0.1596, 0.9748], ["Y", 0.8962, 0.4922, 0.873], ["O", 0.6911, 0.7125, 0.8491], ["O", 0.7674, 0.8539, 0.9055], ["O", 0.9689, 0.4441, 0.6146], ["La", 0.1024, 0.9231, 0.8197], ["Y", 0.2198, 0.1314, 0.8774], ["La", 0.3315, 0.4226, 0.7081], ["N", 0.7134, 0.3235, 0.6723], ["La", 0.8992, 0.1536, 0.8784], ["O", 0.9822, 0.0066, 0.8537], ["Y", 0.0343, 0.1478, 0.7588], ["N", 0.3, 0.1583, 0.616], ["O", 0.1778, 0.8794, 0.7295], ["La", 0.2317, 0.4743, 0.8569], ["N", 0.633, 0.8963, 0.7049], ["La", 0.9008, 0.3869, 0.7023], ["N", 0.6793, 0.0101, 0.8503], ["La", 0.1411, 0.2177, 0.6453], ["O", 0.2493, 0.5562, 0.8087], ["O", 0.1087, 0.9088, 0.8982], ["La", 0.7776, 0.2563, 0.8104], ["O", 0.8397, 0.1249, 0.923], ["La", 0.0597, 0.8546, 0.6904], ["N", 0.8415, 0.475, 0.7875], ["La", 0.6659, 0.9951, 0.7535], ["O", 0.6799, 0.3604, 0.6148], ["Y", 0.4493, 0.8212, 0.9439], ["O", 0.5551, 0.4724, 0.7915], ["N", 0.0095, 0.0106, 0.665], ["O", 0.5314, 0.5597, 0.7346], ["N", 0.6517, 0.3607, 0.8422], ["La", 0.0315, 0.6934, 0.9379], ["La", 0.2962, 0.4227, 0.9368], ["Y", 0.6688, 0.6524, 0.9352], ["La", 0.5592, 0.1226, 0.8749], ["O", 0.1615, 0.8002, 0.6151], ["O", 0.3424, 0.6696, 0.6148], ["La", 0.4848, 0.1814, 0.6947], ["Y", 0.9818, 0.8074, 0.7573], ["O", 0.3029, 0.6166, 0.961], ["Y", 0.8674, 0.0518, 0.696], ["O", 0.6355, 0.3031, 0.9604], ["O", 0.5021, 0.5035, 0.9611], ["N", 0.9212, 0.9385, 0.729], ["Y", 0.7667, 0.908, 0.8189], ["O", 0.9512, 0.2644, 0.6697], ["N", 0.8706, 0.7502, 0.9588], ["O", 0.8296, 0.6318, 0.7307], ["O", 0.31, 0.928, 0.6742], ["N", 0.1937, 0.8127, 0.7924], ["Y", 0.4844, 0.331, 0.634], ["O", 0.5343, 0.0398, 0.6163], ["Y", 0.3286, 0.9823, 0.6312], ["N", 0.3131, 0.5953, 0.6785], ["Y", 0.8627, 0.8607, 0.6332], ["O", 0.3443, 0.3362, 0.848], ["La", 0.4084, 0.5558, 0.7783], ["O", 0.5378, 0.021, 0.9632], ["N", 0.464, 0.5845, 0.9039], ["Y", 0.2397, 0.8168, 0.8785], ["Y", 0.762, 0.5881, 0.8177], ["O", 0.7867, 0.593, 0.9002], ["N", 0.513, 0.2279, 0.7392], ["O", 0.8697, 0.8002, 0.7961], ["La", 0.1507, 0.6039, 0.6425], ["La", 0.7729, 0.2243, 0.6342], ["O", 0.6839, 0.8546, 0.6145], ["Y", 0.6606, 0.4487, 0.7545], ["N", 0.4442, 0.9119, 0.9028], ["La", 0.5513, 0.4547, 0.8782], ["O", 0.5804, 0.8103, 0.791], ["O", 0.0898, 0.6099, 0.8962], ["N", 0.9929, 0.1587, 0.6029], ["O", 0.5377, 0.099, 0.7956], ["N", 0.7406, 0.7003, 0.6661], ["O", 0.772, 0.2986, 0.8975], ["La", 0.4057, 0.1124, 0.9426], ["O", 0.6512, 0.8308, 0.9606], ["Y", 0.8019, 0.2825, 0.9411], ["Y", 0.8661, 0.9754, 0.9451], ["Y", 0.0637, 0.5937, 0.8073], ["O", 0.8579, 0.683, 0.6138], ["N", 0.323, 0.0289, 0.8487]]}, "definitions": "The barrier for holes is the channel's valence edge less the insulator's, and that for electrons is the insulator's conduction edge less the channel's. By our own rule, the glass's valence edge passes over one filled level for every 20 anions, which in oxides usually puts it 0.2 to 0.7 eV under the highest, and with nitrogen can put it further. Its conduction edge passes over up to as many empty levels that are spread over fewer than ten atoms.", "run_times": ["r²SCAN and HSE06 on the channel's crystal (4 atoms): 11 s on 16 vCPUs (Intel Xeon).", "melt, quench and vibrations of the glass with PET-MAD, 6 runs (97 atoms): 1,298 to 1,517 s each on 4 vCPUs (AMD EPYC).", "r²SCAN relaxation of the glass in the DFT code, 6 runs (97 atoms): 218 to 1,048 s each on 16 vCPUs (AMD EPYC, Intel Xeon).", "levels of the glass in the DFT code, once with HSE06 and twice with dielectric-dependent PBE0, 6 runs (97 atoms): 359 to 1,038 s each on 16 vCPUs (Intel Xeon).", "melt and quench of the insulator on the channel with PET-MAD, 10 runs (277 atoms): 1,206 to 1,757 s each on 16 vCPUs (AMD EPYC).", "r²SCAN relaxation of the stack in the DFT code, 10 runs (367 atoms): 575 to 2,028 s each on 16 vCPUs (AMD EPYC, Intel Xeon)."]}